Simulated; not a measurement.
{"formula": "Cs2SrNb6Cl18", "space_group": "R-3", "property": "relaxed structure and formation energy", "method": {"name": "r²SCAN+rVV10", "program": "dft"}, "notes": ["A learned potential took the relaxation's first steps, and DFT finished it. No distortion of lower symmetry was looked for, except any that an order of spins or orbitals brings, so the crystal may be unstable against one.", "The hull is built from a list of measured and predicted phases of these elements, in the same method. Most of those were relaxed by a learned potential and then loosely by DFT, which in a few left the potential's cell as it was.", "In our tests the cohesive energies of 22 transition metals missed by 0.4 eV per atom on average, and a compound carries its elements' errors in proportion.", "A label such as Cl1 counts that element's sites, in the structure's order.", "Our list of phases has no other structure of this formula, so none was compared.", "The gap of a halide in r²SCAN+rVV10 is typically 25 to 35% too narrow, by our tests."], "structure": {"cell": {"a": 9.459, "c": 26.184}, "sites": [["Cs", "6c", 0, 0, 0.277], ["Sr", "3a", 0, 0, 0], ["Nb", "18f", 0.0344, 0.1932, 0.5454], ["Cl", "18f", 0.0291, 0.2618, 0.9365], ["Cl", "18f", 0.0403, 0.2282, 0.3925], ["Cl", "18f", 0.0633, 0.2528, 0.166]], "relaxed_in": "r²SCAN+rVV10", "before_relaxation": {"source": "a guess, made by putting other elements into another crystal's structure, and relaxing or resizing it with learned potentials", "space_group": "R-3", "cell": {"a": 9.568, "c": 26.452}, "sites": [["Cs", "6c", 0, 0, 0.2761], ["Sr", "3a", 0, 0, 0], ["Nb", "18f", 0.0348, 0.1915, 0.5449], ["Cl", "18f", 0.0243, 0.2595, 0.9362], ["Cl", "18f", 0.0404, 0.2252, 0.3934], ["Cl", "18f", 0.0639, 0.2576, 0.1657]]}}, "values": {"formation_energy_eV_per_atom": -1.912, "energy_above_hull_meV_per_atom": 0, "cohesive_energy_eV_per_atom": 4.42, "band_gap_eV": 1.2, "gap_is_direct": false, "least_direct_gap_eV": 1.22, "density_g_per_cm3": 3.8, "volume_Å3_per_atom": 25.05, "magnetic_order": "none", "dimensions_of_bonding": 3, "is_polar": false, "nearest_neighbours_Å": {"Nb–Cl": 2.46, "Sr–Cl": 2.88, "Cs–Cl": 3.46}, "neighbours": {"Cs": "12 Cl (3 at 3.46, 6 at 3.62 and 3 at 3.66 Å) [CsCl₁₂ anticuboctahedron]", "Sr": "6 Cl at 2.88 Å [SrCl₆ octahedron]", "Nb": "5 Cl (2 at 2.46, 2 at 2.47 and 1 at 2.61 Å) and 4 Nb (2 at 2.91 and 2 at 2.92 Å)", "Cl1": "1 Nb at 2.61 Å, 1 Sr at 2.88 Å and 1 Cs at 3.46 Å", "Cl2": "2 Nb at 2.47 Å (72° apart) and 2 Cs at 3.62 and 3.66 Å", "Cl3": "2 Nb at 2.46 Å (73° apart) and 1 Cs at 3.62 Å"}, "lowest_mixture_of_other_formulas": [{"formula": "CsNb4Cl11", "space_group": "Pmma", "share_of_atoms": 0.798, "formation_energy_eV_per_atom": -1.75, "structure_is_from": "the Materials Project"}, {"formula": "CsSr2Cl5", "space_group": "P2_1/c", "share_of_atoms": 0.148, "formation_energy_eV_per_atom": -2.806, "structure_is_by_analogy": true}, {"formula": "Cs2Nb3Cl9", "space_group": "C2/m", "share_of_atoms": 0.04, "formation_energy_eV_per_atom": -1.854, "structure_is_by_analogy": true}, {"formula": "Nb", "share_of_atoms": 0.014}], "energy_above_that_mixture_meV_per_atom": -26}, "notes_on_the_results": {"notes": ["Through its 6 Cl, Sr shares corners with 6 Nb. Through its 5 Cl, Nb shares corners with 1 Sr and 4 Nb (Nb–Cl–Nb 72 to 73°). That count leaves out Cs.", "The formation energy is relative to bcc Cs, fcc Sr (ferromagnetic in r²SCAN+rVV10, unlike the real metal; the moments lower that metal by about 8 meV per Sr atom), bcc Nb and Cl₂ molecules.", "The relaxed crystal is itself among the listed phases, one built by analogy with a form of K₂SrNb₆Cl₁₈.", "No lower state came from starting with parallel or opposed spins.", "The band gap is indirect, from the zone-boundary point k = (0, 0, 1.5) to a point near k = (0.29, −0.2, 0.86). At their nearest, the two edges' k-points lie 0.25 Å⁻¹ apart. The least direct gap lies at the zone-boundary point k = (0, 0, 1.5). Here k is in the reciprocal axes of the conventional cell."], "on_the_method": {"known_error": "On compounds with a large volume per atom in our tests, it missed measured formation enthalpies by 0.06 eV per atom and volumes by 1.7% on average. Its competing phases and elements may have used any of our builds. Put on one zero, their energies agreed within 0.13 meV per atom in nine of ten, but about one magnetic run in fifty ended in another state."}}, "run_times": {"relaxation_and_ground_state": ["The learned potential PET-MAD, first guess at the structure, which DFT may not use (27 atoms): 14 s on 4 vCPUs (AMD EPYC).", "r²SCAN+rVV10 single point, 3 runs (27 atoms): from 12 s (16 k-points, spin-polarised) to 24 s (16 k-points, spin-polarised, light settings) on 16 vCPUs (Intel Xeon), summing to 50 s.", "r²SCAN+rVV10 single point (27 atoms, 16 k-points, light settings): 20 s on 4 vCPUs (Intel Xeon).", "r²SCAN+rVV10 relaxation (27 atoms, 16 k-points, 5 steps): 11 s on 16 vCPUs (Intel Xeon).", "r²SCAN+rVV10 single point with band energies, 3 runs (27 atoms, 16 k-points): from 26 s (bands at 26 k-points) to 39 s (bands at 22 k-points) on 16 vCPUs (Intel Xeon), summing to 92 s.", "Together these used 43 vCPU-minutes."]}}